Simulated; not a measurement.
{"property": "adsorption energy", "adsorbate": "O2", "adsorbate_name": "oxygen", "adsorbate_formula": "O2", "surface": "bare rutile GeO₂(110)", "series": ["Adsorption of oxidants on bare rutile GeO₂(110), changing the oxidant", "Adsorption of O2 on the bare (110) faces of rutile oxides, changing the metal"], "definition": "The energy of the slab with one adsorbate, less those of the relaxed clean slab and the free adsorbate, so that a negative one means binding. It has no zero-point, thermal or spin–orbit term.", "method": "Plane-wave PAW DFT, with a dipole correction and Gaussian smearing of 0.01 eV, extrapolated to none. r²SCAN+rVV10 relaxed the slabs at a cutoff of 570 eV with the Γ point. rev-vdW-DF2, RPBE-D3, HSE06-D3 and ωB97M-V are self-consistent single points on those structures, at 510 eV (570 for ωB97M-V). D3 is the dftd3 library's, with zero damping for RPBE and Becke–Johnson damping for HSE06. The free adsorbate is in a box, at Γ. The DFT code's cutoffs are the middle of a smooth edge, and its single points have its search for lower electronic states. Its runs with the adsorbate are spin-polarised, with a free moment.", "slab": "The slab was cut from the bulk crystal, with 4 trilayers, of which the lowest 2 are held. Its back is bare and relaxed. Its cell has 96 O and 48 Ge, and one adsorbate on one side, which is 0.93 per nm².", "search": "The learned potential PET-MAD with D3 proposed poses from 80 starts and 24 further moves. DFT took a few steps in 21 trials, starting with 0 or 2 unpaired electrons, and went on to relax 5. The search was for the whole molecule, and didn't look for its reactions, whose products may lie much lower. Starts were put in contact, so a barrier may lie between the gas and a structure here.", "known_errors": "Against 25 measured energies of small molecules on bare MgO, TiO₂ and ZnO, r²SCAN+rVV10 passed our check. It missed them by 0.12 eV on average (20% of their mean), always binding too strongly, and changes between like cases by 0.08 eV (23%). The other methods' errors in the energies were 9% in rev-vdW-DF2, 17% in RPBE-D3, 24% in HSE06-D3 and 19% in ωB97M-V. None of those adsorbates was a radical or a reactive fragment, so this case counts as unchecked. In 76 adsorptions of molecules on silicon and, less often, its oxide and nitride, mostly weak ones, the mean differences from our values corrected to CCSD(T) were 8% (0.05 eV) for r²SCAN+rVV10, 10% for rev-vdW-DF2, 12% for ωB97M-V, 15% for RPBE-D3 and 17% for HSE06-D3. In 70 random cases, two searches that were at least as thorough as this one differed by over 0.05 eV in five (by up to 1.2 eV, or about 50%), and in a sixth only one of them found a minimum with the molecule whole. So a lower structure is missed in a few per cent or more. In 25 cases, 1.3 to 2 times the area moved the energy by 0.02 eV on average (1%), and 0.19 at most. In 27 cases on nine crystalline faces, a slab half as thick again moved it by 0.01 eV on average (1%) and 0.08 at most, but on rutile TiO₂(110) the thickness moved it by up to 0.3 eV (12%).", "notes": ["Binding on this face changes with the number of layers. On the bare slab, split water is bound about 0.1 eV (7%) more weakly than with five or six."], "adsorption_energy_eV": {"r²SCAN+rVV10": -0.28, "rev-vdW-DF2": -0.2, "RPBE-D3": -0.13, "HSE06-D3": -0.19, "ωB97M-V": -0.28}, "agreement": "The 5 functionals agree on the sign. They span 0.15 eV, or 54% of r²SCAN+rVV10's value.", "in_r²SCAN+rVV10": {"geometry": {"about": "A bond here is a distance within 0.4 Å of the sum of two covalent radii, or 0.3 Å with H.", "binding": "No atom of it is within bonding distance of the surface, and it has no ordinary hydrogen bond.", "pair_that_comes_nearest_to_a_bond_ang": {"adsorbate O to surface Ge": 2.61}, "height_of_its_lowest_O_over_the_outermost_O_ang": 1.17, "its_most_changed_bonds_free_and_adsorbed_ang": {"O–O": [[1.205, 1.203]]}, "largest_move_in_the_slab_but_for_H_ang": {"Ge": 0.02}, "shortest_distance_to_its_periodic_images_ang": 9.81}, "parts_of_the_energy_eV": {"straining_the_slab": 0.01, "straining_the_adsorbate": 0.0, "joining_the_two_in_those_shapes": -0.29}, "rVV10's_term_within_the_whole_eV": -0.14, "bader_charges_e": {"net_on_the_adsorbate's_atoms": 0.01}, "dipole_of_the_free_adsorbate_debye": 0.0, "shift_of_the_vacuum_level_on_adsorption_eV": -0.23, "moments_muB": {"free_adsorbate": 2.0, "clean_slab": 0.0, "slab_with_the_adsorbate": 2.0, "of_which_on_the_adsorbate_by_hirshfeld": 1.95}, "vibrations": {"about": "Harmonic and unscaled. The slab is fixed. Modes against the surface are rough, and those under 100 cm⁻¹ aren't listed.", "free_per_cm": [1627], "adsorbed_per_cm": [1618, 166], "change_of_zero_point_energy_on_adsorption_eV": 0.02}, "structure": {"about": "In Å, from the slab's nearest atom, with z along the outward normal.", "cell_ang": [[10.619, 0.0, 0.0], [3.333, 10.083, 0.0], [0.0, 0.0, 29.0]], "adsorbate": ["O 0.82 0.57 3.22", "O -0.02 -0.02 2.61"], "nearest_atoms_of_the_slab": ["Ge 0.00 0.00 0.00", "O -0.49 -1.78 0.26", "O -1.85 0.09 0.26", "O 1.85 -0.09 0.26", "O 0.49 1.78 0.26", "O 1.82 -2.51 1.44", "O -1.81 2.51 1.44", "Ge 2.33 1.68 -0.03", "Ge -2.33 -1.68 -0.03", "O 4.15 -0.84 1.44"]}}, "orbital_levels_from_the_vacuum_eV": {"about": "A thin slab's edges differ from a thick crystal's, and may be those of either face. An empty level within 1.2 eV of the vacuum is left out.", "r²SCAN+rVV10": {"clean_slab_over_the_whole_zone": {"highest_filled": -8.26, "lowest_empty": -5.97}, "free_adsorbate": {"highest_filled": -7.38, "lowest_empty": -3.94}, "with_the_adsorbate_on_the_mesh": {"highest_filled": -8.04, "lowest_empty": -5.76, "shares_of_those_on_the_adsorbate": [0.0, 0.12]}}, "HSE06": {"clean_slab_over_the_whole_zone": {"highest_filled": -9.12, "lowest_empty": -5.63}, "free_adsorbate": {"highest_filled": -8.58, "lowest_empty": -3.29}, "with_the_adsorbate_on_the_mesh": {"highest_filled": -8.94, "lowest_empty": -5.41, "shares_of_those_on_the_adsorbate": [0.0, 0.02]}}}, "runs_below": "They are those on the slab with its adsorbate, and any that ran out of memory. The references' had like inputs, and are left out with their warnings. The first steps were stopped after six on purpose, which the DFT code can call a failure.", "run_times": ["search for poses with the learned potential PET-MAD-S 1.6.0 and D3 (146 atoms): 1,126 s on 16 vCPUs (AMD EPYC).", "r²SCAN+rVV10 first steps from several poses in the DFT code, 5 runs (146 atoms): 413 to 822 s each on 8 vCPUs (AMD EPYC, Intel Xeon).", "r²SCAN+rVV10 relaxation, 5 runs (146 atoms): 88 to 615 s each on 8 vCPUs (AMD EPYC, Intel Xeon).", "r²SCAN+rVV10 forces at displaced structures, for vibrations, in the DFT code (146 atoms): 990 s on 8 vCPUs (Intel Xeon).", "r²SCAN+rVV10 single point, 2 runs (146 atoms): 1,058 to 1,451 s each on 8 vCPUs (Intel Xeon).", "rev-vdW-DF2 and RPBE single points (146 atoms): 516 s on 8 vCPUs (AMD EPYC).", "HSE06 single point (146 atoms): 4,321 s on 8 vCPUs (Intel Xeon).", "run in the DFT code that needed more memory: 720 s on 8 vCPUs (AMD EPYC).", "ωB97M-V single point (146 atoms): 3,652 s on 16 vCPUs (AMD EPYC)."]}